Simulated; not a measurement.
{"formula": "Cs2MgFe(CN)6", "space_group": "Fm-3m", "property": "orbital make-up of the electronic states", "method": {"name": "r²SCAN, with Löwdin's projections of the states", "program": "our DFT code", "known_error": "In our tests on 61 crystals, our DFT code and VASP agreed within 0.05 eV on a centre and 1 point on a share nine times in ten, but another choice of orbitals often changes a share by 10 to 60% of itself, and typically moves a centre by 0.1 eV, or by 0.3 for an early metal's d and 0.7 for a metal's p."}, "notes": ["Our DFT code projects the states on free atoms' orbitals, made orthogonal by Löwdin's method, and our own script averages over energy, so counts and shares are approximate.", "A shell's centre is the mean energy of the middle 80% of its filled states, over all its element's atoms, and its marks are the means around their 10% and 90% points. Its count includes its share of the bonds, so a formally empty shell has one too.", "What a shell has below the lowest energy that is counted, as in the 2s bands of N, O and F, is left out, so its count can be short.", "Energies are from the valence-band top, and states are counted down to −12 eV, or −17 for Cs 5p. A shell may have gaps between its marks, so its centre is a mean and needn't be a level. Weight in a distant band can pull a mark far out, and the centre too.", "The shares of the highest filled and the lowest empty state are means over any states that are degenerate with them. Those within 0.3 eV can differ, since a flatter band nearby can outweigh that state.", "The rest of the states lies in shells that aren't named, such as most elements' outer s, or in no orbital, as between the atoms. Most metals' empty p shells aren't projected on, so their neighbours' counts and shares take in part of that weight.", "The empty d shell of Cs isn't projected on, so the other atoms' shares take in part of that weight.", "These states are calculated without spin–orbit coupling, which would split Cs 5p.", "The remaining notes are on the crystal's structure and ground state.", "The gap in r²SCAN is typically 20 to 30% too narrow, by our tests."], "values": {"filled_shells": {"Cs 5p": {"electrons_per_atom": 6.0, "centre_eV": -7.74, "lower_mark_eV": -7.8, "upper_mark_eV": -7.4}, "Fe 3d": {"electrons_per_atom": 6.8, "centre_eV": -1.45, "lower_mark_eV": -5.2, "upper_mark_eV": -0.1}, "C 2p": {"electrons_per_atom": 2.5, "centre_eV": -3.92, "lower_mark_eV": -6.9, "upper_mark_eV": -2.4}, "N 2p": {"electrons_per_atom": 3.8, "centre_eV": -3.64, "lower_mark_eV": -6.4, "upper_mark_eV": -1.7}}, "shares_within_0.3_eV_of_the_valence_band_top_percent": {"Fe 3d": 73, "N 2p": 25, "the rest": 1}, "shares_within_0.3_eV_of_the_conduction_band_bottom_percent": {"Fe 3d": 29, "C 2p": 24, "N 2p": 15, "the rest": 31}, "shares_of_the_highest_filled_state_percent": {"Fe 3d": 74, "N 2p": 25, "the rest": 1}, "shares_of_the_lowest_empty_state_percent": {"C 2p": 43, "N 2p": 26, "Fe 3d": 18, "the rest": 13}}, "structure": {"cell": {"a": 10.385}, "sites": [["Cs", "8c", 0.25, 0.25, 0.25], ["Mg", "4a", 0, 0, 0], ["Fe", "4b", 0.5, 0.5, 0.5], ["C", "24e", 0.3192, 0, 0], ["N", "24e", 0.2068, 0, 0]], "relaxed_in": "r²SCAN", "starting_structure": "a calculated one from the Materials Project"}, "ground_state": {"method": "r²SCAN", "program": "our DFT code", "energy_above_hull_meV_per_atom": 0, "magnetic_order": "none"}, "notes_on_the_results": {"notes": ["The highest energy at which Cs 5p holds most of the states is −7.61 eV, and the next band begins 0.15 eV above that."]}, "run_times": {"this_property": ["Our DFT code, r²SCAN single point with density of states (16 atoms, 5×5×5 k-mesh, 10×10×10 k-mesh for the density of states): 9 s on 16 vCPUs (AMD EPYC)."]}}